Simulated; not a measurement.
{"formula": "Eu2PI", "space_group": "R-3m", "property": "Mössbauer parameters", "of": {"nucleus": "151Eu"}, "method": {"name": "r²SCAN+rVV10", "program": "dft", "known_error": "In our tests its isomer shifts missed 26 measured ones by 1.3 mm/s on average, of a range of 14."}, "notes": ["The parameters are for atoms at rest. Velocities are for the γ ray of 21.54 keV. The coupling is eQVzz, for the ground level's tabulated quadrupole moment Q of +903 mb (Stone, IAEA, INDC(NDS)-0833, 2021).", "The isomer shift is against EuF₃, from the density at the nucleus by a straight line that is fitted to the measured shifts of 26 sites. It spreads the shifts of Eu(II) about half as widely again as they are measured. For Eu(III) it has held only in oxides and a fluoride. Beside Cl and Br, r²SCAN left that ion partly divalent, and its shift 4 mm/s too low. We haven't compared this nucleus's calculated couplings with measured ones.", "Spin–orbit coupling is left out, which can move the gradients at and beside Eu and I. In our tests it moved some heavy elements' by next to nothing, and Bi's in Bi₂Se₃ by over half.", "The gradients are those of the magnetic state, whose order, uneven filling of the orbitals or slight distortion can give a site a gradient or an asymmetry that the structure's symmetry forbids.", "In a metal, Eu that is really trivalent or of intermediate valence can come out too nearly divalent, with a shift that is several mm/s too low.", "The remaining notes are on the crystal's structure and ground state.", "r²SCAN can make the volume of a compound of divalent Eu 5% too small."], "caution": "The crystal's structure or ground state is in some doubt; see the notes after the results.", "values": {"sites": {"Eu": {"isomer_shift_mm_per_s": -10.1, "quadrupole_coupling_mm_per_s": 6.6, "Vzz_1e21_V_per_m2": 5.25, "asymmetry": 0, "Vzz_axis": "along c"}}}, "structure": {"cell": {"a": 4.354, "c": 22.654}, "sites": [["Eu", "6c", 0, 0, 0.2666], ["P", "3a", 0, 0, 0], ["I", "3b", 0, 0, 0.5]], "relaxed_in": "r²SCAN+rVV10", "starting_structure": "a measured one from the Crystallography Open Database"}, "ground_state": {"method": "r²SCAN+rVV10", "program": "dft", "energy_above_hull_meV_per_atom": 0, "magnetic_order": "ferromagnetic", "kind_of_order_is_decided_in_this_method": false}, "notes_on_the_results": {"notes": ["No hyperfine field is given, since in our tests at Eu and Gd its contact part was 3 to 8 times the whole measured field.", "The remaining notes are on the crystal's structure and ground state.", "Its volume ends 6% smaller than in the measured structure from which it began, which is beyond the usual error.", "The magnetic order is undecided, since the lowest states are too close to rank with confidence.", "r²SCAN puts europium's filled 4f states too high, which often closes a gap, and then makes its magnetic order unreliable. In that functional the crystal's electrons nearly fill whole bands, so the real one may well be a semiconductor.", "Spin–orbit coupling takes the ground state's density of states at the Fermi level from 0.41 to 0.97 per eV per atom. So large a change may come from a sharp peak, and is then unreliable.", "r²SCAN+rVV10 can choose the wrong magnetic order in a metal."]}, "run_times": {"this_property": ["r²SCAN+rVV10 single point with electric field gradients, 2 runs (4 atoms, spin-polarised): 49 s (4,000 k-points) and 80 s (8,788 k-points) on 16 vCPUs (AMD EPYC)."]}}